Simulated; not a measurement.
{"formula": "Sr2RhIr", "space_group": "Cm", "property": "altermagnetism and spin splitting", "method": {"name": "r²SCAN+rVV10", "program": "dft", "known_error": "Its classing of a given order agreed with a second analysis for all 137 antiferromagnets in our tests, so it is as sure as the calculated order and structure."}, "notes": ["The values leave out spin–orbit coupling.", "The remaining notes are on the crystal's structure and ground state.", "The magnetic orders were compared without spin–orbit coupling, which is strong on Rh and Ir, and can change which is lowest.", "r²SCAN+rVV10 can give a metal moments that are too large, or that the real one lacks, and can choose the wrong order."], "caution": "The crystal's structure or ground state is in some doubt; see the notes after the results.", "values": {"is_altermagnet": false, "largest_spin_moment_within_a_sphere_μB": 0.62}, "structure": {"cell": {"a": 7.513, "b": 4.271, "c": 8.501, "beta": 106.82}, "sites": [["Sr", "2a", 0, 0, 0], ["Sr", "2a", 0.1623, 0, 0.4961], ["Rh", "2a", 0.4181, 0, 0.2477], ["Ir", "2a", 0.7441, 0, 0.2484]], "relaxed_in": "r²SCAN+rVV10", "starting_structure": "a calculated one from the Alexandria database"}, "ground_state": {"method": "r²SCAN+rVV10", "program": "dft", "energy_above_hull_meV_per_atom": 59, "magnetic_order": "antiferromagnetic", "kind_of_order_is_decided_in_this_method": false}, "notes_on_the_results": {"notes": ["In the calculated order, spins are parallel out to 7.51 Å, and opposed in all of the Ir–Rh pairs at 8.14 Å and in all at 8.49 Å. The real crystal's pattern can be another.", "It isn't an altermagnet, since a translation takes one spin's atoms to the other's, which makes the two spins' bands the same at every k-point. None of the orders that were searched is one.", "The remaining notes are on the crystal's structure and ground state.", "The crystal's structure is within 0.1 Å of space group R3m.", "The magnetic order is undecided, since the lowest states are too close to rank with confidence."]}}